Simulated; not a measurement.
{"formula": "Mg5MnRh6", "space_group": "Cmmm", "property": "Bader charges", "method": {"name": "r²SCAN, with Bader's analysis of the density", "program": "our DFT code", "known_error": "In our tests on over 100 crystals, our DFT code's and VASP's mean charges of an element differed by 0.01 e in the median, and by about 0.3 e at most, in perchlorates, where our DFT code's match a calculation with all the electrons."}, "notes": ["Sites are numbered by element in the order of the structure's list, and are given only where an element's atoms differ by 0.05 e or more.", "A Bader charge is not an oxidation state: in a salt it's usually smaller, and in an alloy it also counts how the atoms share the space.", "Our own script averages the atoms' charges, and gives any maximum of the density on a bond between two like atoms of a non-metal or metalloid to those atoms.", "Electrons between the atoms, as in an electride, count as an atom's unless the density has a maximum there.", "These calculations were built for searches that have targets. A number that is said to meet or count for no target, or not to be judged, is one that we don't rely on.", "The remaining notes are on the crystal's structure and ground state.", "r²SCAN can give a metal moments that are too large, or that the real one lacks, and can choose the wrong order."], "values": {"mean_charges_e": {"Mg": 1.59, "Mn": 0.76, "Rh": -1.45}, "charges_of_unlike_sites_e": {"Rh1": -1.33, "Rh2": -1.5}, "mean_basin_volumes_Å3": {"Mg": 5.1, "Mn": 11.0, "Rh": 23.0}}, "structure": {"cell": {"a": 4.345, "b": 13.039, "c": 6.154}, "sites": [["Mg", "2a", 0, 0, 0], ["Mg", "4i", 0, 0.3333, 0], ["Mg", "4j", 0, 0.3318, 0.5], ["Mn", "2d", 0, 0, 0.5], ["Rh", "4l", 0, 0.5, 0.2584], ["Rh", "8n", 0, 0.1634, 0.2528]], "relaxed_in": "r²SCAN", "starting_structure": "a calculated one from the Alexandria database"}, "ground_state": {"method": "r²SCAN", "program": "our DFT code", "energy_above_hull_meV_per_atom": 0, "magnetic_order": "antiferromagnetic"}, "repeats": [{"of": "Bader's analysis", "report": ["The program critic2 divided VASP's r²SCAN density of our DFT code's structure among the atoms by Bader's method.", "Against our DFT code on the same structure, VASP finds moments that differ by up to 7.40 μB.", "This run departs from the one that found the crystal's state: a moment differs by 7.41 μB. So one of the two isn't converged, or they are in different states. Both runs are VASP's, so its figures, which follow, aren't judged. Bader charges, in e, as each element's mean: Mg +1.54, Mn +0.75 and Rh −1.41. Where an element's atoms differ, their charges by site are: Rh1 −1.30 and Rh2 −1.46."]}], "run_times": {"this_property": ["Our DFT code, r²SCAN single point with Bader charges (24 atoms, 240 k-points, spin-polarised): 74 s on 16 vCPUs (AMD EPYC)."]}}